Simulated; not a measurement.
{"formula": "MgRhPt3", "space_group": "Cmcm", "property": "relaxed structure and formation energy", "method": {"name": "r²SCAN", "program": "our DFT code", "known_error": "On alloys and other crystals with few anions or none in our tests, it missed measured formation enthalpies by 0.05 eV per atom and volumes by 1.5% on average. Its competing phases and elements may have used any of our builds. Put on one zero, their energies agreed within 0.13 meV per atom in nine of ten, but about one magnetic run in fifty ended in another state."}, "notes": ["A learned potential took the relaxation's first steps, and DFT finished it. No distortion of lower symmetry was looked for, except any that an order of spins or orbitals brings, so the crystal may be unstable against one.", "The values with spin–orbit coupling rest on a further run, with no atom moved. All the others leave it out. In our tests on six compounds, our DFT code and VASP differed by 0.01 eV per atom on average in the coupling's effect on the formation energy.", "The hull is built from a list of measured and predicted phases of these elements, in the same method. Most of those were relaxed by a learned potential and then loosely by DFT, which in a few left the potential's cell as it was.", "In our tests the cohesive energies of 22 transition metals missed by 0.4 eV per atom on average, and a compound carries its elements' errors in proportion.", "The states at the Fermi level are averaged over about 0.1 eV.", "A label such as Pt1 counts that element's sites, in the structure's order.", "The formation energy is relative to hcp Mg, fcc Rh and fcc Pt.", "Our list of phases has no other structure of this formula, so none was compared."], "structure": {"cell": {"a": 3.875, "b": 19.741, "c": 3.906}, "sites": [["Mg", "4c", 0, 0.1488, 0.25], ["Rh", "4c", 0, 0.349, 0.25], ["Pt", "4c", 0, 0.5504, 0.25], ["Pt", "4c", 0, 0.7513, 0.25], ["Pt", "4c", 0, 0.9459, 0.25]], "relaxed_in": "r²SCAN", "before_relaxation": {"source": "a calculated one from the Alexandria database", "space_group": "Cmcm", "cell": {"a": 3.904, "b": 19.964, "c": 3.933}, "sites": [["Mg", "4c", 0, 0.149, 0.25], ["Rh", "4c", 0, 0.3488, 0.25], ["Pt", "4c", 0, 0.5501, 0.25], ["Pt", "4c", 0, 0.7514, 0.25], ["Pt", "4c", 0, 0.9462, 0.25]]}}, "values": {"formation_energy_eV_per_atom": -0.413, "energy_above_hull_meV_per_atom": 87, "cohesive_energy_eV_per_atom": 5.25, "band_gap_eV": 0.0, "states_at_fermi_level_per_eV_per_atom": 0.73, "unenhanced_sommerfeld_coefficient_mJ_per_K2_per_mol_of_atoms": 1.71, "density_g_per_cm3": 15.84, "volume_Å3_per_atom": 14.94, "magnetic_order": "none", "formation_energy_with_spin_orbit_eV_per_atom": -0.399, "band_gap_with_spin_orbit_eV": 0.0, "states_at_fermi_level_with_spin_orbit_per_eV_per_atom": 0.73, "dimensions_of_bonding": 3, "is_polar": false, "nearest_neighbours_Å": {"Mg–Pt": 2.7, "Rh–Pt": 2.72}, "neighbours": {"Mg": "8 Pt at 2.70 to 2.80 Å and 4 Rh at 2.75 Å [cuboctahedron]", "Rh": "8 Pt (2 at 2.72, 2 at 2.73 and 4 at 2.78 Å) and 4 Mg at 2.75 Å [cuboctahedron]", "Pt1": "2 Mg at 2.74 Å, 8 Pt (4 at 2.75, 2 at 2.79 and 2 at 2.83 Å) and 2 Rh at 2.78 Å [cuboctahedron]", "Pt2": "4 Rh (2 at 2.73 and 2 at 2.78 Å), 4 Pt at 2.75 Å and 4 Mg (2 at 2.78 and 2 at 2.80 Å) [cuboctahedron]", "Pt3": "2 Mg at 2.70 Å, 2 Rh at 2.72 Å and 8 Pt (4 at 2.75, 2 at 2.83 and 2 at 2.89 Å) [cuboctahedron]"}, "shortest_distances_of_other_pairs_Å": {"Mg–Mg": 3.88, "Rh–Rh": 3.88}, "lowest_mixture_of_other_formulas": [{"formula": "MgPt3", "space_group": "Pm-3m", "share_of_atoms": 0.8, "formation_energy_eV_per_atom": -0.625, "structure_is_from": "the Materials Project"}, {"formula": "Rh", "share_of_atoms": 0.2}], "energy_above_that_mixture_meV_per_atom": 87}, "notes_on_the_results": {"notes": ["No lower state came from starting with parallel or opposed spins."]}, "run_times": {"relaxation_and_ground_state": ["The learned potential PET-MAD, first guess at the structure, which DFT may not use (10 atoms): 9 s on 4 vCPUs (AMD EPYC).", "Our DFT code, r²SCAN single point, 9 runs (10 atoms): from 9 s (60 k-points, spin-polarised) to 35 s (243 k-points, spin-polarised, light settings) on 4 vCPUs, summing to 3.2 min.", "Our DFT code, r²SCAN single point, 4 runs (20 atoms, spin-polarised, light settings): from 29 s (135 k-points) to 71 s (120 k-points) on 16 vCPUs (Intel Xeon), summing to 2.9 min.", "Our DFT code, r²SCAN relaxation, 2 runs (10 atoms): 12 s (240 k-points, 6 steps) and 23 s (640 k-points, 4 steps) on 16 vCPUs (Intel Xeon).", "Our DFT code, r²SCAN single point with band energies (10 atoms, 280 k-points, bands at 270 k-points): 27 s on 16 vCPUs (Intel Xeon).", "Our DFT code, r²SCAN single point with density of states (10 atoms, 216 k-points, 1,728-point k-mesh for the density of states): 14 s on 16 vCPUs (Intel Xeon).", "Our DFT code, r²SCAN+SOC single point with density of states (10 atoms, 216 k-points, 1,728-point k-mesh for the density of states): 62 s on 16 vCPUs (Intel Xeon).", "Together these used 97 vCPU-minutes."]}}